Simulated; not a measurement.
{"formula": "Ag2Al2TeS3", "space_group": "C2", "property": "point defect", "of": {"defect": "Si on Al's site"}, "method": {"name": "DD-RSH-CAM supercell at one k-point, with the atoms held where r²SCAN left them after a search in PBEsol, and corrected for its size", "program": "VASP 6.6.1, with our DFT code for the band gap and the permittivities, and pydefect 0.10.1 for the correction", "known_error": "Seventeen donors' levels were 0.19 eV from measured ones on average, but the six deeper than 0.1 eV were 0.4 off and the worst 1.7."}, "notes": ["Charges from +1 to −1 were calculated, in a supercell of 48 atoms whose images lie 10.7 Å apart. There, at one mean-value k-point, away from Γ, VASP relaxed twelve defect structures with PBEsol, and then, with r²SCAN, the best at each charge that the defect held. A relaxation stops, often at its first step in the second functional, once it is predicted to gain under 4 meV more in the first or 8 meV in the second, and that gain is counted. One that runs out of steps may have up to 50 meV left. The size correction (after Kumagai and Oba) uses a static permittivity of 8.0 to 8.7 by axis.", "VASP then ran DD-RSH-CAM on four of the defect's structures and on the perfect cell, with the atoms held. Those are the states that were stable in r²SCAN or might become so, and the hybrid hasn't tested any other charge. The valence-band top is the perfect cell's highest level, moved by r²SCAN's step from its k-point to the true top, and the gap of 3.1 eV is DD-RSH-CAM's by our DFT code. These values leave out spin–orbit coupling, which narrows the ground state's gap by 0.05 eV. DD-RSH-CAM's share of exact exchange falls from 100% at short range to 17% at long range, which is the inverse of the crystal's electronic permittivity, and is half way between at 0.4 Å.", "Only the nearest neighbours are listed, so longer bonds may be left out.", "The remaining notes are on the crystal's structure and ground state.", "r²SCAN puts Cu's and Ag's filled d levels too high, so such a compound's gap is typically 0.6 to 1.1 eV too narrow, and can close."], "structure": {"cell": {"a": 12.043, "b": 5.796, "c": 6.028, "beta": 117.45}, "sites": [["Ag", "4c", 0.1412, 0, 0.8708], ["Al", "4c", 0.1313, 0.544, 0.3967], ["Te", "2a", 0, 0.3008, 0], ["S", "2b", 0, 0.7446, 0.5], ["S", "4c", 0.2496, 0.2874, 0.6989]], "relaxed_in": "r²SCAN", "starting_structure": "a calculated one from the Open Quantum Materials Database"}, "values": {"host_band_gap_eV": 3.11, "stable_charges": [1, -1], "transition_levels": [{"charges": "+1/-1", "above_valence_band_eV": 2.59, "below_conduction_band_eV": 0.52}]}, "ground_state": {"method": "r²SCAN", "program": "our DFT code", "energy_above_hull_meV_per_atom": 49, "magnetic_order": "none"}, "notes_on_the_results": {"notes": ["As the Fermi level rises through the gap, the defect's charge goes from +1 to −1. (+1/−1) lies 2.59 eV above the valence-band top and 0.52 eV below the conduction-band bottom. It takes more than one electron at once (negative U), and there the charge 0 lies 0.34 eV higher.", "Counting from the valence-band top, the study from r²SCAN's energies, in HSE06's gap of 2.6 eV, has (+1/−1) at 2.15 eV. That puts (+1/−1) 0.45 eV below HSE06's conduction-band bottom.", "At a charge of +1, it has 3 S at 2.16 Å and 1 Te at 2.52 Å, where Al had 3 S at 2.27 Å and 1 Te at 2.59 Å. At a charge of −1, it has 2 S at 2.16 to 2.26 Å, 1 Ag at 2.40 Å and 1 Te at 2.62 Å, where Al had 3 S at 2.27 Å and 1 Te at 2.59 Å (of which 1 S is now 3.74 Å away), and lies 1.5 Å off the site, and one S atom has moved 0.7 Å off its site."]}, "run_times": {"this_property": ["Our DFT code, r²SCAN DFPT permittivity and Born charges with their ground state (8 atoms, 96 k-points, further k-points of its own for the field's response): 26 s on 16 vCPUs (AMD EPYC).", "Our DFT code, RPA@r²SCAN dielectric matrix at one q-point with its ground state (8 atoms, 4 k-points, 779 empty bands, 150 eV screening cutoff): 12 s on 16 vCPUs (AMD EPYC).", "Our DFT code, DD-RSH-CAM single point (8 atoms, 60 k-points): 46 s on 16 vCPUs (AMD EPYC).", "Our DFT code, DD-RSH-CAM's screened stand-in single point with band energies (8 atoms, 60 k-points, bands at 3 k-points): 65 s on 16 vCPUs (AMD EPYC).", "Our DFT code, r²SCAN single point (8 atoms, 60 k-points): 9 s on 4 vCPUs (AMD EPYC).", "Our DFT code, HSE06 single point with band energies (8 atoms, 60 k-points, bands at 3 k-points): 64 s on 16 vCPUs (AMD EPYC).", "Our DFT code, r²SCAN single point with band energies (8 atoms, 5×5×5 k-mesh, bands at 4 k-points): 18 s on 4 vCPUs (AMD EPYC).", "Our DFT code, r²SCAN DFPT Γ-point phonons, permittivity and Born charges with their ground state (8 atoms, 96 k-points, further k-points of its own for the field's response): 30 s on 16 vCPUs (AMD EPYC).", "pydefect, finite-size charge corrections, 21 runs: 2 to 4 s each on 4 vCPUs (AMD EPYC), summing to 51 s.", "Its runs, timed or not, include those on the perfect crystal, and the semilocal search for the defect's structures."]}}